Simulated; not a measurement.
{"material": "amorphous SiO₂/largely crystalline HfO₂ with an oxide layer of 75% Ce and 25% Ta", "family": "dipole layers between amorphous silica and largely crystalline hafnia", "design": {"dopant": "Ce", "codopant": "Ta", "share": 25}, "added_cations_1e14_per_cm2": {"Ce": 5.44, "Ta": 1.81}, "method": "Learned potentials made this structure. NEP89 quenched the two films, and PET-MAD relaxed them, and then, with every mass set to 25 u, melted the middle of the stack at 5000 K, held it at 3200 K for 4.5 ps, cooled it to 1400 K in 9 ps and then to 100 K, and relaxed it. r²SCAN at 500 eV (PAW, Γ point, dipole correction) then relaxed it for up to 12 steps, towards 0.12 eV/Å. Atoms tagged 0 stayed where the potentials put them, and those tagged 2 moved as one body. The undoped stacks' and crystalline oxides' values were calculated beforehand in the DFT code, with the same PAW files. A threshold shift is the vacuum step of a blank, which is the same stack with a layer of HfO₂, less this stack's.", "check_against_measurements": "This method missed its check: for six elements, differences between mean shifts were 0.32 V off, where 0.25 was allowed and predicting no change gives 0.44. That supports a large change's direction, and not its size. The other quantities are unchecked. No measured shift was compared for Ce.", "limits": "There is no silicon channel, gate metal or fixed charge, and the layer was put at the interface by hand. The potentials have no explicit long-range electrostatics. PET-MAD's energies favour large dipoles more than r²SCAN's do, so it probably exaggerates differences between layers. The slab's free faces can set its gap. The melt's height is fixed by an assumed volume for each oxide, which the added thickness mostly repeats.", "note": "This is one small glass. Its step scatters from glass to glass by 0.6 to 1.2 V, depending on the layer, so only the mean of many is a prediction. A state's shares are as the DFT code divides it among the atoms, and another division would give other shares.", "zero_of_the_shifts": "The blank only adds HfO₂ to HfO₂, which should shift nothing, yet its vacuum step lies 0.26 ± 0.05 V from that of the stack with no layer, for an unknown cause. So the zero of these shifts is unsure by about that much, and those from the blank were mostly more negative than the measured ones.", "threshold_shift_of_all_cells_V": {"mean": -0.373, "standard_error": 0.055, "cells": 120, "mean_from_the_stack_with_no_layer": -0.098}, "r2SCAN": {"vacuum_step_hafnia_less_silica_eV": -1.407, "slab_gap_eV": 1.145, "highest_filled_state_shares": {"O": 0.95, "Si": 0.0, "Hf": 0.05, "Ce": 0.0, "Ta": 0.0}, "lowest_empty_state_shares": {"O": 0.04, "Si": 0.0, "Hf": 0.0, "Ce": 0.96, "Ta": 0.0}, "threshold_shift_V": -0.212, "largest_force_left_eV_per_angstrom": 0.11, "dopants": {"Ce": {"effective_coordination_number": 4.67, "oxygen_bond_angstrom": 2.225, "share_of_its_oxygens_on_Si": 0.42, "share_of_its_oxygens_on_Hf": 0.46}, "Ta": {"effective_coordination_number": 4.9, "oxygen_bond_angstrom": 1.948, "share_of_its_oxygens_on_Si": 0.36, "share_of_its_oxygens_on_Hf": 0.36}}, "Si_O_Si_bridges": 40, "oxygens_on_one_Si": 16, "O_O_bonds": 0}, "structure_from_the_learned_potentials": {"cell_angstrom": [10.5, 10.5, 30.0], "elements": "O O O O O O Si Si O Si Si O Si Si O O O Si O O O O O Si O Si O O O O O O Si O O Si Si Si O Si O O O O Si O O O Si O O Si Si Si O Si O O O Si O Si O O O Si O O O Si O O O Hf O Hf O O Hf O O O O O Hf Hf O O O O O O Hf O Hf O O O O Hf O O O O O O Hf Hf Hf Hf O O Hf O O O Hf Hf O O O Hf O O O Hf Hf Hf O Hf O O O Hf Hf O O Hf O O O O O Hf Ce Ce O O O Ce O O O O O O O O O Ta Ce O Ce Ta O O Ce O O", "tags": "0100101101011100000011111000011001011101100101010000111000100011111111112112211222121222121121121111222111121211222221222121222221211211121121111111111111111111111111111", "positions_angstrom": [[6.141, 8.973, 7.562], [8.717, 2.114, 13.248], [9.391, 1.949, 9.322], [10.166, 5.298, 6.516], [0.816, 7.679, 10.115], [6.963, 2.756, 8.675], [8.363, 3.215, 9.463], [9.199, 4.675, 15.087], [1.742, 6.793, 5.744], [4.384, 8.71, 10.726], [8.683, 5.002, 7.122], [4.671, 0.129, 13.45], [9.234, 3.364, 12.405], [5.746, 6.261, 13.985], [5.403, 3.307, 6.717], [3.148, 7.397, 7.921], [1.824, 9.548, 8.245], [3.17, 6.574, 6.516], [3.683, 3.306, 8.695], [4.172, 9.455, 9.311], [5.708, 9.364, 11.366], [7.844, 7.96, 12.882], [9.342, 6.437, 11.474], [4.142, 3.117, 10.302], [4.471, 7.1, 10.499], [0.199, 6.823, 6.266], [8.494, 9.266, 6.838], [4.538, 7.1, 5.788], [6.724, 8.22, 5.267], [5.043, 1.814, 10.61], [8.806, 0.328, 11.434], [7.877, 6.436, 6.901], [0.592, 8.653, 8.832], [0.263, 3.076, 11.937], [10.077, 9.801, 9.315], [9.045, 0.401, 9.84], [0.443, 6.739, 11.381], [4.372, 9.144, 14.032], [7.638, 0.006, 9.076], [7.764, 6.653, 11.913], [7.281, 3.351, 18.058], [3.407, 5.007, 6.768], [8.854, 4.558, 8.696], [1.286, 5.355, 11.308], [5.357, 8.448, 6.205], [9.301, 4.623, 13.467], [4.016, 9.436, 6.547], [0.063, 4.184, 15.837], [8.147, 7.855, 6.056], [7.968, 3.675, 6.437], [6.979, 1.038, 6.729], [7.304, 10.127, 7.55], [1.868, 8.957, 12.722], [5.437, 5.849, 10.15], [5.186, 9.232, 15.466], [4.506, 4.257, 7.683], [0.11, 7.644, 7.668], [5.345, 5.358, 8.597], [6.795, 5.703, 12.877], [3.329, 9.028, 7.996], [9.567, 7.525, 5.288], [6.842, 2.643, 7.065], [8.266, 3.547, 11.072], [9.971, 8.298, 17.723], [8.537, 10.262, 19.273], [4.782, 8.329, 16.801], [4.895, 4.489, 10.87], [4.868, 7.615, 13.523], [6.94, 6.416, 10.507], [1.658, 3.916, 11.984], [9.023, 6.18, 15.738], [2.251, 4.083, 13.496], [10.274, 3.624, 24.731], [1.303, 6.435, 20.593], [1.2, 6.858, 15.945], [10.272, 10.315, 23.206], [5.023, 9.196, 22.919], [6.563, 6.72, 15.316], [5.21, 6.425, 20.527], [5.022, 6.474, 22.72], [5.023, 3.945, 22.909], [6.771, 3.625, 24.729], [1.78, 8.19, 19.758], [8.522, 9.2, 22.913], [4.916, 1.695, 20.593], [6.773, 5.063, 23.2], [10.275, 6.431, 24.671], [10.27, 1.181, 24.683], [6.798, 5.254, 21.113], [1.522, 9.195, 22.914], [10.04, 2.475, 20.395], [3.268, 0.179, 21.084], [1.522, 7.722, 24.303], [3.095, 2.755, 20.596], [1.033, 2.46, 16.371], [8.524, 3.95, 22.917], [5.027, 0.22, 19.18], [8.624, 5.827, 18.511], [10.267, 5.202, 21.114], [6.67, 9.386, 19.325], [5.03, 1.224, 22.722], [8.523, 6.477, 22.717], [3.27, 8.871, 24.733], [6.748, 2.422, 20.59], [7.1, 7.619, 20.185], [4.538, 2.511, 18.479], [3.217, 9.507, 19.464], [1.523, 2.476, 24.308], [8.532, 6.202, 20.552], [5.022, 7.724, 24.306], [1.449, 0.142, 19.053], [2.74, 8.929, 14.135], [10.275, 5.061, 23.2], [3.273, 6.428, 24.675], [1.527, 6.472, 22.717], [10.271, 8.872, 24.73], [3.273, 10.309, 23.205], [4.71, 1.017, 17.17], [6.772, 6.431, 24.674], [6.773, 8.873, 24.732], [8.524, 1.229, 22.722], [8.428, 1.36, 20.66], [1.525, 3.943, 22.913], [10.342, 0.036, 21.121], [3.274, 3.622, 24.73], [3.274, 5.061, 23.2], [8.522, 7.727, 24.302], [5.024, 2.477, 24.304], [3.275, 1.18, 24.674], [10.358, 6.446, 17.347], [1.519, 1.222, 22.725], [6.733, 10.401, 21.116], [5.167, 5.444, 18.754], [6.773, 10.315, 23.207], [1.314, 1.632, 20.46], [2.659, 4.095, 16.409], [7.797, 10.479, 14.004], [8.523, 2.477, 24.308], [3.248, 5.633, 20.851], [9.985, 7.657, 20.514], [6.777, 1.182, 24.682], [1.486, 2.653, 18.379], [5.704, 2.239, 15.869], [10.391, 9.303, 19.418], [8.014, 8.58, 14.924], [6.364, 0.782, 12.037], [1.06, 7.522, 12.694], [6.197, 8.187, 17.615], [3.787, 9.478, 17.465], [2.642, 5.884, 15.033], [2.752, 3.051, 11.162], [9.906, 9.335, 14.607], [1.208, 5.664, 18.716], [3.052, 1.525, 16.026], [4.715, 5.078, 14.407], [4.667, 8.251, 19.992], [0.386, 1.406, 14.68], [6.8, 0.539, 17.344], [0.829, 10.176, 12.528], [7.672, 2.178, 16.743], [3.069, 4.114, 18.637], [3.043, 8.995, 11.607], [4.184, 2.65, 14.293], [9.804, 0.415, 13.517], [5.73, 2.578, 13.103], [4.039, 6.954, 16.488], [6.815, 5.458, 17.283], [9.505, 1.872, 16.909], [7.877, 3.866, 15.6]]}, "structure_after_r2SCAN": {"cell_angstrom": [10.5, 10.5, 30.0], "elements": "O O O O O O Si Si O Si Si O Si Si O O O Si O O O O O Si O Si O O O O O O Si O O Si Si Si O Si O O O O Si O O O Si O O Si Si Si O Si O O O Si O Si O O O Si O O O Si O O O Hf O Hf O O Hf O O O O O Hf Hf O O O O O O Hf O Hf O O O O Hf O O O O O O Hf Hf Hf Hf O O Hf O O O Hf Hf O O O Hf O O O Hf Hf Hf O Hf O O O Hf Hf O O Hf O O O O O Hf Ce Ce O O O Ce O O O O O O O O O Ta Ce O Ce Ta O O Ce O O", "tags": "0100101101011100000011111000011001011101100101010000111000100011111111112112211222121222121121121111222111121211222221222121222221211211121121111111111111111111111111111", "positions_angstrom": [[6.141, 8.973, 7.562], [8.486, 2.076, 13.194], [9.391, 1.949, 9.322], [10.166, 5.298, 6.516], [0.778, 7.669, 10.112], [6.963, 2.756, 8.675], [8.352, 3.209, 9.434], [8.848, 4.719, 14.94], [1.742, 6.793, 5.744], [4.316, 8.682, 10.717], [8.683, 5.002, 7.122], [4.466, 0.14, 13.346], [9.07, 3.293, 12.346], [5.512, 6.242, 13.861], [5.403, 3.307, 6.717], [3.148, 7.397, 7.921], [1.824, 9.548, 8.245], [3.17, 6.574, 6.516], [3.683, 3.306, 8.695], [4.172, 9.455, 9.311], [5.627, 9.324, 11.391], [7.761, 7.923, 12.892], [9.245, 6.436, 11.433], [4.061, 3.117, 10.298], [4.379, 7.073, 10.484], [0.199, 6.823, 6.266], [8.494, 9.266, 6.838], [4.538, 7.1, 5.788], [6.724, 8.22, 5.267], [4.928, 1.795, 10.584], [8.772, 0.325, 11.412], [7.877, 6.436, 6.901], [0.592, 8.653, 8.832], [0.089, 2.982, 11.845], [10.077, 9.801, 9.315], [9.046, 0.402, 9.822], [0.343, 6.677, 11.309], [4.217, 9.13, 13.875], [7.638, 0.006, 9.076], [7.669, 6.641, 11.903], [6.914, 3.36, 17.847], [3.407, 5.007, 6.768], [8.854, 4.558, 8.696], [1.121, 5.266, 11.154], [5.357, 8.448, 6.205], [9.144, 4.581, 13.355], [4.016, 9.436, 6.547], [-0.361, 4.278, 15.845], [8.147, 7.855, 6.056], [7.968, 3.675, 6.437], [6.979, 1.038, 6.729], [7.304, 10.127, 7.55], [1.736, 8.874, 12.648], [5.368, 5.838, 10.146], [4.992, 9.19, 15.322], [4.506, 4.257, 7.683], [0.11, 7.644, 7.668], [5.345, 5.358, 8.597], [6.656, 5.694, 12.841], [3.329, 9.028, 7.996], [9.567, 7.525, 5.288], [6.842, 2.643, 7.065], [8.13, 3.522, 11.02], [9.434, 8.256, 17.448], [7.993, 10.212, 19.075], [4.44, 8.331, 16.617], [4.797, 4.488, 10.867], [4.73, 7.622, 13.348], [6.862, 6.413, 10.495], [1.461, 3.859, 11.894], [8.735, 6.274, 15.448], [1.944, 4.071, 13.431], [9.71, 3.61, 24.511], [0.753, 6.44, 20.393], [0.922, 6.906, 15.92], [9.709, 10.3, 22.986], [4.459, 9.182, 22.699], [6.252, 6.676, 15.247], [4.666, 6.43, 20.361], [4.458, 6.46, 22.5], [4.46, 3.93, 22.69], [6.207, 3.611, 24.509], [1.25, 8.157, 19.486], [7.959, 9.185, 22.693], [4.43, 1.645, 20.386], [6.209, 5.049, 22.98], [9.711, 6.416, 24.451], [9.707, 1.167, 24.463], [6.249, 5.226, 20.89], [0.958, 9.18, 22.694], [9.537, 2.431, 20.177], [2.703, 0.127, 20.829], [0.958, 7.708, 24.083], [2.586, 2.716, 20.408], [0.697, 2.517, 16.189], [7.96, 3.935, 22.697], [4.52, 0.196, 18.943], [8.095, 5.864, 18.27], [9.708, 5.197, 20.898], [6.141, 9.34, 19.197], [4.467, 1.209, 22.502], [7.959, 6.463, 22.497], [2.706, 8.856, 24.513], [6.244, 2.403, 20.358], [6.539, 7.605, 20.093], [4.109, 2.524, 18.315], [2.686, 9.487, 19.175], [0.959, 2.461, 24.088], [7.987, 6.173, 20.341], [4.458, 7.709, 24.086], [0.913, 0.094, 18.784], [2.597, 8.861, 14.06], [9.711, 5.047, 22.98], [2.71, 6.414, 24.455], [0.963, 6.457, 22.497], [9.707, 8.858, 24.51], [2.709, 10.294, 22.985], [4.317, 1.078, 16.978], [6.208, 6.417, 24.454], [6.209, 8.858, 24.512], [7.96, 1.215, 22.502], [7.92, 1.343, 20.439], [0.961, 3.928, 22.693], [9.817, -0.01, 20.881], [2.71, 3.608, 24.51], [2.71, 5.046, 22.98], [7.958, 7.713, 24.082], [4.46, 2.463, 24.084], [2.712, 1.166, 24.454], [9.952, 6.391, 17.146], [0.955, 1.208, 22.505], [6.149, 10.424, 20.914], [4.64, 5.434, 18.579], [6.209, 10.3, 22.987], [0.809, 1.564, 20.239], [2.222, 4.154, 16.298], [7.613, 10.443, 13.927], [7.959, 2.462, 24.088], [2.707, 5.613, 20.645], [9.447, 7.63, 20.254], [6.213, 1.168, 24.462], [1.042, 2.591, 18.188], [5.307, 2.371, 15.713], [9.857, 9.271, 19.158], [7.843, 8.565, 14.949], [6.275, 0.786, 12.001], [1.015, 7.382, 12.652], [5.789, 8.143, 17.508], [3.384, 9.457, 17.193], [2.316, 5.933, 14.899], [2.661, 3.032, 11.172], [9.725, 9.362, 14.606], [0.706, 5.582, 18.566], [2.716, 1.603, 15.797], [4.413, 5.096, 14.208], [4.113, 8.236, 19.775], [0.191, 1.454, 14.483], [6.386, 0.605, 17.096], [0.654, 10.043, 12.473], [7.283, 2.207, 16.486], [2.592, 4.102, 18.53], [2.933, 8.964, 11.552], [3.888, 2.64, 14.039], [9.616, 0.36, 13.42], [5.564, 2.565, 13.029], [3.753, 6.925, 16.297], [6.286, 5.407, 17.136], [9.104, 1.874, 16.603], [7.485, 3.957, 15.398]]}, "run_times": ["melt and quench of 2 cells with the learned potential PET-MAD, 64 runs (169 atoms): 2,068 to 5,326 s each on 4 vCPUs (AMD EPYC, Intel Xeon).", "r²SCAN relaxation, 127 runs (169 atoms): 461 to 5,617 s each on 16 vCPUs (AMD EPYC, Intel Xeon).", "HSE06 single point, 4 runs (169 atoms): 771 to 1,297 s each on 16 vCPUs (AMD EPYC, Intel Xeon)."]}